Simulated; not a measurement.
{"formula": "Rb2NaTmCl6", "space_group": "Fm-3m", "property": "band gap", "method": {"name": "HSE06, without phonons or spin–orbit coupling", "program": "our DFT code"}, "notes": ["Real 4f levels can lie within the gap, and absorb light below it.", "The remaining notes are on the crystal's structure and ground state.", "A real form can lie above another if it is made at high pressure or temperature. DFT can also misrank two forms, as r²SCAN puts rutile above anatase, and hcp Co above bcc.", "Tm is calculated as trivalent, with its 4f electrons held in the core, so their moment and levels are left out. Its PAW file is pslibrary's, regenerated with an added f projector that was set by agreement with VASP."], "structure": {"cell": {"a": 10.459}, "sites": [["Rb", "8c", 0.25, 0.25, 0.25], ["Na", "4a", 0, 0, 0], ["Tm", "4b", 0.5, 0.5, 0.5], ["Cl", "24e", 0.2546, 0, 0]], "relaxed_in": "r²SCAN+rVV10", "starting_structure": "a measured one from the Crystallography Open Database"}, "values": {"band_gap_eV": 6.56, "gap_type": "direct", "valence_top_at": "Γ", "conduction_bottom_at": "Γ", "least_direct_gap_eV": 6.56}, "ground_state": {"method": "r²SCAN+rVV10", "program": "our DFT code", "energy_above_hull_meV_per_atom": 11, "band_gap_eV": 5.86, "magnetic_order_without_4f_moments": "none"}, "notes_on_the_results": {"notes": ["The remaining notes are on the crystal's structure and ground state.", "The crystal's relaxation began in space group I4/mmm with 10 atoms in the primitive cell, and ended within 0.03 Å of the higher symmetry of space group Fm-3m.", "The crystal lies 11 meV per atom above another structure of this formula, one from Alexandria in space group P2_1/c."], "on_the_method": {"known_error": "In our tests on 19 halides to which it gave over 6 eV, HSE06 was 2 eV narrower than the measured gap on average."}}, "run_times": {"this_property": ["Our DFT code, HSE06 single point with band energies (10 atoms, 16 k-points, bands at 2 k-points): 13 s on 16 vCPUs (AMD EPYC)."]}}